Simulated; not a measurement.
{"material": "PdIn on BAs(001)", "family": "semiconductors under one contact", "design": {"semiconductor": "BAs", "face": "(001)", "contact": "PdIn"}, "name": "PdIn on BAs(001)", "semiconductor": "BAs", "semiconductor_face": "(001)", "contact": "PdIn", "contact_structure": "CsCl type", "contact_space_group": "Pm-3m", "spin": "none, so any magnetic order is left out", "terminating_element": null, "segregated_element": null, "method": "Periodic cells of alternating semiconductor and contact, each with two interfaces and its own orientation of the contact, which takes the strain. The learned potential PET-MAD chose each cell's endings and arrangement. Our DFT code then relaxed all but the semiconductor's middle in r²SCAN (PAW, 480 eV). A barrier joins r²SCAN's Fermi level to the bulk's HSE06 band edges through the electrostatic potential in that middle, with spin–orbit coupling in the valence edge. It and the interface energy are means of the cell's two interfaces. The interface energy is against the bulk semiconductor and the strained contact, whose strain energy is the learned potential's, at the chemical potentials given, which are in the middle of any range that is left free, and against the pure element for any added atoms. That with no reservoir has each cell at the potentials that favour it least, of those that the two crystals allow. A relaxation has settled once its forces are under 0.12 eV/Å and the next step promises under 0.03 eV, or once they are under 0.35 eV/Å and two steps have gained under 0.03 eV.", "check_against_measurements": {"summary": "The calculated electron barriers were compared with 84 published values, for cleanly laid metals and a few silicides on 16 semiconductors, and their difference between two semiconductors under one contact was 0.42 eV off (root mean square), or 0.38 eV without two partly finished cases. Diamond, SiC, GaN and ZnO were then set aside, as their barriers had been 0.6 to 1.2 eV off in separate checks of changing the contact, and on the other eleven it was 0.30 eV off, against 0.58 eV for predicting none, with barriers that were 0.16 eV too low on average, and nearly 0.4 eV on ZnS, ZnTe and CdTe. The difference between two contacts on one III–V crystal was worse than predicting none, and so was that between two nitrides or other such compounds on Si or Ge. On Ge, counting a later comparison, six of the seven contacts that were calculated under 0.35 eV measure 0.49 to 0.60. The ordered alloys, InAs, GaSb, AlSb, AlP, BP, BAs, BeTe, CdSe, the polar faces of CdS, compound contacts on any of these but Si and Ge, hole barriers, interface energies and the effect of changing the face are unchecked.", "properties": {"electron barrier": {"bar": "missed, with an error in a change of 0.42 eV, against a bar of 0.40 and 1.50 for predicting no change, once two partly finished cases are counted", "least_change_taken_as_resolved": "0.45 eV"}}, "failed": {"a barrier's change between two contacts on one III–V crystal": "an error in a change of 0.22 eV, against a bar of 0.40 and 0.17 for predicting no change", "a barrier's change between two nitrides or other such compounds on Si or Ge": "an error in a change of 0.36 eV, against a bar of 0.40 and 0.26 for predicting no change"}}, "notes": ["with one cell, the barrier is that of the arrangement found, and another search could give a different one", "arsenic's chemical potential is against its layers as r²SCAN relaxed them, which lie much further apart than in grey arsenic", "every interface is clean and at 0 K; the search lets the outer 3 to 4 Å of each crystal mix, which for a reactive metal can take up most or all of the contact, as that may be only 11 Å thick", "the search is short and can miss the lowest arrangement, and the barriers have no image lowering or band bending", "the k-mesh is shifted to leave out the zone's centre, so states at a band's very edge aren't sampled; a negative barrier means that the Fermi level lies in the band, and its size is rough", "VASP supplied the band edges' small steps from the k-mesh to the true extrema, and the spin–orbit shift"], "caution": "Some of these results are doubtful; see the notes after them.", "electron_barrier_eV": 1.38, "hole_barrier_eV": 0.38, "hse06_band_gap_eV": 1.76, "interface_energy_J_per_m2": 0.29, "interface_energy_with_no_reservoir_J_per_m2": 0.76, "values_are": "means over the cells", "cells_without_a_result": 0, "barrier_standard_error_eV": 0.14, "barrier_standard_error_is": "from the 0.14 eV by which such a contact's cells usually scatter", "chemical_potentials_against_the_elements_eV": {"B": -0.1, "As": -0.1, "Pd": -0.57, "In": -0.57}, "cells": [{"contact_face": "(100)", "contact_strains_percent": [3.6, 3.6], "area_angstrom2": 45.8, "formula": "As36B32In16Pd20", "electron_barrier_eV": 1.38, "hole_barrier_eV": 0.38, "interface_energy_J_per_m2": 0.29, "k_mesh": [4, 4, 1], "largest_force_eV_per_angstrom": 0.057, "relaxation_settled": true, "thickest_mixed_layer_angstrom": 0.0, "contact_atoms": 36, "contact_atoms_over_3.6_angstrom_from_the_semiconductors": 28, "structure_from_the_learned_potential": {"lattice_angstrom": [[6.769, 0.0, 0.0], [0.0, 6.769, 0.0], [1.686, 1.682, 34.865]], "species": ["Pd", "Pd", "Pd", "Pd", "In", "In", "In", "In", "Pd", "Pd", "Pd", "Pd", "As", "As", "As", "As", "B", "B", "B", "B", "As", "As", "As", "As", "B", "B", "B", "B", "As", "As", "As", "As", "B", "B", "B", "B", "As", "As", "As", "As", "B", "B", "B", "B", "As", "As", "As", "As", "B", "B", "B", "B", "As", "As", "As", "As", "B", "B", "B", "B", "As", "As", "As", "As", "B", "B", "B", "B", "As", "As", "As", "As", "B", "B", "B", "B", "As", "As", "As", "As", "Pd", "Pd", "Pd", "Pd", "In", "In", "In", "In", "Pd", "Pd", "Pd", "Pd", "In", "In", "In", "In", "Pd", "Pd", "Pd", "Pd", "In", "In", "In", "In"], "cartesian_positions_angstrom": [[6.772, 3.363, -13.773], [0.012, 0.019, -13.772], [3.388, 6.74, -13.773], [3.398, 3.412, -13.772], [1.727, 1.695, -12.174], [5.051, 1.687, -12.173], [1.666, 5.072, -12.165], [5.112, 5.079, -12.165], [3.383, 6.724, -10.772], [3.394, 3.427, -10.772], [0.01, 0.054, -10.772], [6.768, 3.328, -10.772], [6.771, 5.076, -9.002], [3.385, 1.691, -8.996], [3.385, 5.076, -8.958], [6.769, 1.692, -8.953], [5.086, 5.079, -7.784], [1.684, 5.078, -7.783], [1.701, 1.695, -7.78], [5.068, 1.694, -7.78], [1.693, 0.002, -6.584], [5.078, 3.388, -6.584], [1.694, 3.387, -6.584], [5.078, 0.001, -6.584], [3.385, 3.387, -5.384], [3.385, 6.767, -5.385], [0.0, 3.384, -5.384], [0.0, 6.77, -5.384], [3.385, 5.077, -4.186], [3.385, 1.693, -4.189], [0.001, 5.077, -4.188], [0.0, 1.693, -4.187], [5.077, 1.692, -2.992], [5.077, 5.077, -2.992], [1.692, 1.692, -2.992], [1.692, 5.077, -2.992], [5.077, 3.384, -1.795], [5.077, 6.769, -1.795], [1.692, 3.384, -1.795], [1.692, 6.769, -1.795], [0.0, 6.769, -0.598], [0.0, 3.384, -0.598], [3.384, 6.769, -0.598], [3.384, 3.384, -0.598], [0.0, 1.692, 0.598], [0.0, 5.077, 0.598], [3.384, 1.692, 0.598], [3.384, 5.077, 0.598], [1.692, 5.077, 1.795], [1.692, 1.692, 1.795], [5.077, 5.077, 1.795], [5.077, 1.692, 1.795], [1.692, 6.769, 2.992], [1.692, 3.384, 2.992], [5.077, 6.769, 2.992], [5.077, 3.384, 2.992], [3.384, 3.383, 4.188], [3.384, 6.768, 4.187], [-0.0, 3.384, 4.188], [-0.001, 6.766, 4.187], [3.384, 5.076, 5.382], [3.384, 1.69, 5.384], [-0.0, 5.076, 5.385], [-0.0, 1.691, 5.381], [1.694, 5.074, 6.582], [5.074, 5.074, 6.582], [1.689, 1.69, 6.58], [5.079, 1.69, 6.58], [1.69, 6.767, 7.778], [5.075, 6.767, 7.778], [5.076, 3.381, 7.779], [1.691, 3.381, 7.778], [6.767, 6.756, 8.976], [3.383, 0.003, 8.976], [6.767, 3.388, 8.977], [3.382, 3.371, 8.976], [3.383, 5.072, 10.152], [6.767, 1.687, 10.152], [6.768, 5.072, 10.194], [3.383, 1.687, 10.193], [5.028, 5.069, 11.969], [1.645, 1.685, 11.969], [1.741, 5.071, 11.97], [5.124, 1.686, 11.97], [6.769, 6.731, 13.363], [0.0, 3.407, 13.364], [3.384, 0.022, 13.364], [3.385, 3.347, 13.364], [1.67, 1.688, 14.967], [5.055, 5.073, 14.967], [5.103, 1.683, 14.967], [1.717, 5.068, 14.967], [6.772, 6.751, 16.485], [6.763, 3.387, 16.484], [3.379, 6.772, 16.485], [3.387, 3.366, 16.484], [5.072, 5.076, 18.029], [5.083, 1.676, 18.029], [1.699, 5.057, 18.029], [1.688, 1.694, 18.029], [6.78, 6.758, 19.573], [6.756, 3.374, 19.575], [3.372, 6.759, 19.574], [3.395, 3.374, 19.575]]}, "structure_relaxed_in_r2scan": {"lattice_angstrom": [[6.769, 0.0, 0.0], [0.0, 6.769, 0.0], [1.689, 1.688, 34.767]], "species": ["Pd", "Pd", "Pd", "Pd", "In", "In", "In", "In", "Pd", "Pd", "Pd", "Pd", "As", "As", "As", "As", "B", "B", "B", "B", "As", "As", "As", "As", "B", "B", "B", "B", "As", "As", "As", "As", "B", "B", "B", "B", "As", "As", "As", "As", "B", "B", "B", "B", "As", "As", "As", "As", "B", "B", "B", "B", "As", "As", "As", "As", "B", "B", "B", "B", "As", "As", "As", "As", "B", "B", "B", "B", "As", "As", "As", "As", "B", "B", "B", "B", "As", "As", "As", "As", "Pd", "Pd", "Pd", "Pd", "In", "In", "In", "In", "Pd", "Pd", "Pd", "Pd", "In", "In", "In", "In", "Pd", "Pd", "Pd", "Pd", "In", "In", "In", "In"], "cartesian_positions_angstrom": [[6.775, 3.391, -13.762], [-0.003, -0.004, -13.762], [3.391, 6.775, -13.762], [3.382, 3.38, -13.762], [1.686, 1.691, -12.232], [5.084, 1.694, -12.232], [1.7, 5.079, -12.232], [5.071, 5.076, -12.232], [3.386, 6.78, -10.789], [3.383, 3.374, -10.789], [-0.001, -0.01, -10.789], [6.77, 3.396, -10.789], [6.768, 5.077, -8.98], [3.385, 1.693, -8.981], [3.383, 5.077, -8.99], [6.766, 1.693, -8.99], [5.073, 5.08, -7.799], [1.693, 5.08, -7.799], [1.689, 1.694, -7.803], [5.077, 1.695, -7.796], [1.694, 0.005, -6.593], [5.078, 3.389, -6.59], [1.694, 3.386, -6.595], [5.078, 0.002, -6.588], [3.384, 3.387, -5.393], [3.384, 6.773, -5.391], [0.003, 3.387, -5.393], [0.003, 6.771, -5.39], [3.386, 5.079, -4.195], [3.384, 1.696, -4.194], [-0.001, 5.078, -4.194], [0.0, 1.696, -4.195], [5.077, 1.692, -2.992], [5.077, 5.077, -2.992], [1.692, 1.692, -2.992], [1.692, 5.077, -2.992], [5.077, 3.384, -1.795], [5.077, 6.769, -1.795], [1.692, 3.384, -1.795], [1.692, 6.769, -1.795], [0.0, 6.769, -0.598], [0.0, 3.384, -0.598], [3.384, 6.769, -0.598], [3.384, 3.384, -0.598], [0.0, 1.692, 0.598], [0.0, 5.077, 0.598], [3.384, 1.692, 0.598], [3.384, 5.077, 0.598], [1.692, 5.077, 1.795], [1.692, 1.692, 1.795], [5.077, 5.077, 1.795], [5.077, 1.692, 1.795], [1.692, 6.769, 2.992], [1.692, 3.384, 2.992], [5.077, 6.769, 2.992], [5.077, 3.384, 2.992], [3.384, 3.385, 4.192], [3.385, 6.769, 4.191], [0.0, 3.386, 4.192], [0.0, 6.769, 4.191], [3.384, 5.077, 5.39], [3.385, 1.692, 5.389], [-0.001, 5.078, 5.39], [0.0, 1.693, 5.389], [1.691, 5.078, 6.586], [5.077, 5.079, 6.586], [1.694, 1.694, 6.586], [5.076, 1.693, 6.586], [1.694, 6.77, 7.785], [5.078, 6.77, 7.787], [5.078, 3.386, 7.784], [1.694, 3.386, 7.786], [6.771, 6.773, 8.994], [3.385, 0.0, 8.993], [6.769, 3.384, 8.992], [3.386, 3.387, 8.992], [3.385, 5.078, 10.182], [6.769, 1.694, 10.182], [6.769, 5.078, 10.175], [3.385, 1.694, 10.175], [5.086, 5.078, 11.982], [1.701, 1.694, 11.982], [1.684, 5.074, 11.982], [5.068, 1.69, 11.982], [6.771, 6.773, 13.426], [-0.001, 3.379, 13.426], [3.383, -0.006, 13.426], [3.386, 3.388, 13.426], [1.695, 1.694, 14.956], [5.079, 5.078, 14.956], [5.074, 1.687, 14.956], [1.689, 5.072, 14.956], [6.769, 6.767, 16.478], [6.768, 3.381, 16.478], [3.384, 6.766, 16.478], [3.384, 3.383, 16.478], [5.074, 5.073, 17.981], [5.078, 1.69, 17.981], [1.693, 5.075, 17.981], [1.69, 1.688, 17.981], [6.766, 6.764, 19.484], [6.771, 3.383, 19.484], [3.386, 6.768, 19.484], [3.381, 3.38, 19.484]]}}], "notes_on_the_results": {"notes": ["in cell 1 the two interfaces together are rich in the semiconductor's anions, as the search could choose among a face's endings and add atoms; a real contact with fewer to draw on could have another barrier", "the search could add or remove atoms at the chemical potentials given, as if from a reservoir, and the interface energy includes what that gained; had the two crystals been their only source, with pure elements left over, the same cells would give 0.76 J/m², or less if those elements reacted in turn"]}, "run_times": ["structure search with the learned potential PET-MAD, 2 runs (104 to 140 atoms): 599 to 649 s each on 16 vCPUs (AMD EPYC, Intel Xeon).", "r²SCAN relaxation in our DFT code (104 atoms): 119 s on 16 vCPUs (AMD EPYC).", "r²SCAN single point in our DFT code (104 atoms): 201 s on 16 vCPUs (AMD EPYC)."]}